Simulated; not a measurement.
{"formula": "TiMo5Ga2", "space_group": "P-4m2", "property": "Bader charges", "method": {"name": "r²SCAN, with Bader's analysis of the density", "program": "our DFT code", "known_error": "In our tests on over 100 crystals, our DFT code's and VASP's mean charges of an element differed by 0.01 e in the median, and by about 0.3 e at most, in perchlorates, where our DFT code's match a calculation with all the electrons."}, "notes": ["Sites are numbered by element in the order of the structure's list, and are given only where an element's atoms differ by 0.05 e or more.", "A Bader charge is not an oxidation state: in a salt it's usually smaller, and in an alloy it also counts how the atoms share the space.", "Our own script averages the atoms' charges, and gives any maximum of the density on a bond between two like atoms of a non-metal or metalloid to those atoms.", "Electrons between the atoms, as in an electride, count as an atom's unless the density has a maximum there."], "structure": {"cell": {"a": 4.968, "c": 4.91}, "sites": [["Ti", "1a", 0, 0, 0], ["Mo", "1d", 0, 0, 0.5], ["Mo", "4k", 0.2504, 0.5, 0.254], ["Ga", "2g", 0, 0.5, 0.7542]], "relaxed_in": "r²SCAN", "starting_structure": "a calculated one from the Open Quantum Materials Database"}, "values": {"mean_charges_e": {"Ti": 1.22, "Mo": -0.06, "Ga": -0.46}, "charges_of_unlike_sites_e": {"Mo1": -0.2, "Mo2": -0.03}, "mean_basin_volumes_Å3": {"Ti": 9.9, "Mo": 16.4, "Ga": 14.6}}, "ground_state": {"method": "r²SCAN", "program": "our DFT code", "energy_above_hull_meV_per_atom": 5, "magnetic_order": "none"}, "run_times": {"this_property": ["Our DFT code, r²SCAN single point with Bader charges (8 atoms, 686 k-points): 37 s on 4 vCPUs (AMD EPYC)."]}}